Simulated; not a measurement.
{"formula": "NbSn3", "space_group": "Imm2", "property": "Mössbauer parameters", "of": {"nucleus": "119Sn"}, "method": {"name": "r²SCAN", "program": "dft", "known_error": "In our tests its isomer shifts missed 27 measured ones by 0.12 mm/s on average, and its splittings were typically a quarter off, and too large for tin(II)."}, "notes": ["The parameters are for atoms at rest. Velocities are for the γ ray of 23.87 keV. The splitting has the sign of eQVzz, for the excited level's tabulated quadrupole moment Q of −132 mb (Stone, IAEA, INDC(NDS)-0833, 2021). A site's number counts its element's sites in the structure's order.", "The isomer shift is against CaSnO₃ or SnO₂, from the density at the nucleus by a straight line that is fitted to the measured shifts of 27 sites. How well it ranks similar crystals hasn't been tested.", "Spin–orbit coupling is left out, which can move the gradients at and beside Sn. In our tests it moved some heavy elements' by next to nothing, and Bi's in Bi₂Se₃ by over half.", "The remaining notes are on the crystal's structure and ground state.", "r²SCAN puts grey tin, the reference for Sn, about 0.1 eV per atom too far below white tin, the metal (against the real difference in Mehl et al., arXiv:2010.07168). So a metal's formation energy can be about 0.1 eV too high for each Sn atom, as our fit to measured intermetallics also finds, with a wide scatter. That changes its energy above the hull only where elemental Sn is a competing phase."], "values": {"sites": {"Sn1": {"isomer_shift_mm_per_s": 2.27, "quadrupole_splitting_mm_per_s": 2.55, "Vzz_1e21_V_per_m2": -28.8, "asymmetry": 0.66, "Vzz_axis": "along c"}, "Sn2": {"isomer_shift_mm_per_s": 2.23, "quadrupole_splitting_mm_per_s": 1.93, "Vzz_1e21_V_per_m2": -21.8, "asymmetry": 0.64, "Vzz_axis": "at 75° to its shortest bond (to Sn)"}}, "mean_isomer_shift_mm_per_s": 2.24}, "structure": {"cell": {"a": 3.177, "b": 8.684, "c": 6.791}, "sites": [["Nb", "2a", 0, 0, 0], ["Sn", "2b", 0, 0.5, 0.1521], ["Sn", "4d", 0, 0.313, 0.7854]], "relaxed_in": "r²SCAN", "starting_structure": "a calculated one from the Alexandria database"}, "ground_state": {"method": "r²SCAN", "program": "dft", "energy_above_hull_meV_per_atom": 129, "magnetic_order": "none"}, "notes_on_the_results": {"notes": ["By Löwdin's projections, Sn1's valence shell holds 1.43 s and 2.53 p electrons, of which the p orbital along the axis of Vzz holds 1.03 electrons, and the two across it 0.75 each on average; Sn2's valence shell holds 1.47 s and 2.54 p electrons, of which the p orbital along the axis of Vzz holds 1.02 electrons, and the two across it 0.76 each on average. These counts move charge from anions to cations, so they compare only between sites with like neighbours, and to about 0.03 electron. In our tests such counts followed large changes of a gradient, but not always those of about 10%. In a few test crystals an s electron was worth about +3.6 mm/s of shift, and a p electron −0.4.", "The remaining notes are on the crystal's structure and ground state.", "Another structure of this formula, one from Alexandria in space group Cmcm, lies 44 meV per atom below the crystal."]}, "run_times": {"this_property": ["r²SCAN single point with electric field gradients, 2 runs (4 atoms): 23 s (4,320 k-points) and 38 s (11,664 k-points) on 16 vCPUs (Intel Xeon).", "r²SCAN single point (4 atoms, 2,304 k-points): 76 s on 4 vCPUs (Intel Xeon).", "Together these used 21 vCPU-minutes."]}}